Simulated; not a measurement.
{"formula": "V3GeC", "space_group": "Cmcm", "property": "surface energy and work function", "of": {"face": "(0 1 0)", "termination": "Ge, with 2 V at 1.26 Å beneath it as cut"}, "method": {"name": "r²SCAN on a slab", "program": "dft", "known_error": "In our r²SCAN tests, work functions were 0.2 eV too low on average and up to 0.7 (37 faces of 16 crystals), and five elements' mean surface energies within 21% of measurement; compounds' are untested."}, "notes": ["The surface stress is rough: in our test on one face of a metal, it went from 0.8 to 1.9 N/m with the mesh and the thickness.", "The cut isn't flat, but goes round some atoms.", "The cut breaks 33.5 V–Ge (2.53 to 2.59 Å) and 16.7 V–V (2.94 Å) bonds per nm², for the two new faces together.", "The slab is bare and stoichiometric. A learned potential (PET-OMat) chose its cut and starting positions, from which r²SCAN relaxed it. A reconstruction may have been missed, and no other thickness was tried."], "structure": {"cell": {"a": 3.058, "b": 9.949, "c": 7.819}, "sites": [["V", "4c", 0, 0.0413, 0.25], ["V", "8f", 0, 0.3702, 0.0484], ["Ge", "4c", 0, 0.7438, 0.25], ["C", "4a", 0, 0, 0]], "relaxed_in": "r²SCAN", "starting_structure": "a calculated one from the Materials Project", "slab": {"atoms": 30, "thickness_A": 14.9, "surface_cell": {"a": 3.06, "b": 7.82, "gamma": 90.0}}}, "values": {"surface_energy_J_per_m2": 2.43, "work_function_eV": 4.58, "tensile_surface_stress_averaged_over_directions_N_per_m": 1.1, "outer_atoms_move_out_from_slab_middle_A": {"Ge": -0.02}}, "ground_state": {"method": "r²SCAN", "program": "dft", "energy_above_hull_meV_per_atom": 0, "magnetic_order": "none"}, "notes_on_the_results": {"notes": ["Another cut of this face gives 2.49 J/m², as the mean of its two sides.", "Another cut of this face gives 2.37 J/m², as the mean of its two sides."]}, "run_times": {"this_property": ["The learned potential PET-OMat, first guess at the structure, which DFT may not use (10 atoms): 7 s on 4 vCPUs (Intel Xeon).", "The learned potential PET-OMat, screening and relaxations of candidate slabs, 3 runs (at most 112 atoms): from 35 s (1 face) to 3.2 min (13 faces) on 16 vCPUs (Intel Xeon), summing to 4.5 min.", "r²SCAN relaxation in a fixed cell, 5 runs (cell with vacuum): from 38 s (30 atoms, 60 k-points, 5 steps) to 2.3 min (60 atoms, 30 k-points, 6 steps) on 16 vCPUs, summing to 5.8 min.", "r²SCAN single point, 9 runs: from 18 s (10 atoms, 1,624 k-points) to 2.0 min (60 atoms, 63 k-points, cell with vacuum) on 16 vCPUs (AMD EPYC), summing to 6.8 min.", "Together these used 4.6 vCPU-hours.", "These runs were for 5 cuts of its faces together."]}}